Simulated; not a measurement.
{"formula": "La5Rh2In", "space_group": "I4/mcm", "property": "Bader charges", "method": {"name": "r²SCAN, with Bader's analysis of the density", "program": "our DFT code", "known_error": "In our tests on over 100 crystals, our DFT code's and VASP's mean charges of an element differed by 0.01 e in the median, and by about 0.3 e at most, in perchlorates, where our DFT code's match a calculation with all the electrons."}, "notes": ["A Bader charge is not an oxidation state: in a salt it's usually smaller, and in an alloy it also counts how the atoms share the space.", "Our own script averages the atoms' charges, and gives any maximum of the density on a bond between two like atoms of a non-metal or metalloid to those atoms.", "Electrons between the atoms, as in an electride, count as an atom's unless the density has a maximum there."], "caution": "The crystal's structure or ground state is in some doubt; see the notes after the results.", "values": {"mean_charges_e": {"La": 1.08, "Rh": -1.78, "In": -1.84}, "mean_basin_volumes_Å3": {"La": 26.9, "Rh": 29.1, "In": 42.5}}, "structure": {"cell": {"a": 8.118, "c": 14.273}, "sites": [["La", "4c", 0, 0, 0], ["La", "16l", 0.1613, 0.6613, 0.1328], ["Rh", "8h", 0.3602, 0.8602, 0], ["In", "4a", 0, 0, 0.25]], "relaxed_in": "r²SCAN", "starting_structure": "a calculated one from the Alexandria database"}, "ground_state": {"method": "r²SCAN", "program": "our DFT code", "energy_above_hull_meV_per_atom": 14, "magnetic_order": "ferromagnetic"}, "notes_on_the_results": {"notes": ["The remaining notes are on the crystal's structure and ground state.", "DFT often gives a metal weak moments that the real one lacks, so this one's may not be real."]}, "run_times": {"this_property": ["Our DFT code, r²SCAN single point with Bader charges (16 atoms, 200 k-points, spin-polarised): 46 s on 16 vCPUs (AMD EPYC)."]}}